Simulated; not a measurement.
{"material": "amorphous In₇₁W₁₆Mg₁₃ oxide", "nominal_atomic_percent": {"In": 26.54, "Mg": 4.86, "O": 62.62, "W": 5.98}, "how_its_cells_were_made": "The learned potential PET-MAD-S 1.6 cooled 6 melts of about 100 atoms (starting temperature 3000 to 3500 K) at 67 to 230 K/ps, with its pressure corrected to DFT's, to 45% of their starting temperature, and then to 300 K in a few ps. VASP, in r²SCAN+rVV10 without spin, then relaxed each glass's atoms and volume at 0 K. Springs kept the hot anions from pairing. So fast a quench leaves more disorder than a real glass has, and the composition may really crystallise or unmix.", "cell": "Number 3 of 6. One cell's values scatter about the glass's.", "atoms_in_the_cell": {"In": 28, "Mg": 5, "O": 65, "W": 6}, "structure": {"method": "A learned potential's quench, last relaxed in r²SCAN+rVV10 by our DFT code.", "cubic_cell_side_angstrom": 11.081, "positions_angstrom": {"In": [[10.13, 1.17, 10.87], [0.4, 3.98, 3.9], [3.03, 10.02, 7.06], [1.42, 9.14, 4.52], [9.85, 6.8, 5.12], [10.79, 1.0, 5.45], [10.52, 4.19, 7.52], [8.32, 3.39, 5.5], [5.33, 2.64, 3.41], [6.79, 0.04, 1.32], [11.01, 9.41, 7.5], [4.87, 10.35, 3.96], [9.08, 9.34, 10.37], [8.13, 1.22, 8.0], [8.91, 2.81, 2.32], [5.51, 3.66, 0.34], [5.33, 1.43, 6.76], [9.6, 6.63, 1.75], [2.63, 3.18, 6.1], [5.44, 4.63, 6.47], [0.32, 6.54, 9.51], [10.09, 10.02, 2.32], [6.74, 5.6, 3.54], [3.41, 5.39, 3.4], [2.41, 6.39, 6.75], [1.6, 7.2, 1.7], [6.72, 6.87, 10.9], [4.66, 0.94, 9.92]], "Mg": [[1.61, 10.46, 10.67], [4.75, 8.01, 1.69], [6.32, 9.61, 8.89], [0.49, 4.23, 0.93], [7.42, 8.5, 2.95]], "O": [[1.7, 5.06, 2.3], [8.08, 2.77, 9.45], [10.28, 8.26, 9.07], [6.5, 4.91, 10.09], [6.78, 2.95, 6.97], [10.23, 4.6, 9.57], [9.62, 2.34, 6.94], [1.34, 2.21, 4.81], [9.6, 10.56, 6.34], [8.48, 7.74, 6.43], [1.82, 9.61, 8.76], [7.66, 3.8, 0.91], [4.47, 10.89, 5.93], [1.6, 4.17, 10.21], [2.8, 10.52, 3.68], [0.71, 2.41, 2.2], [2.08, 0.34, 1.25], [1.24, 3.05, 7.73], [10.81, 10.33, 0.31], [0.35, 11.06, 3.57], [0.52, 5.95, 7.57], [6.09, 0.8, 3.2], [8.75, 9.75, 3.95], [2.85, 8.23, 5.9], [3.83, 2.89, 10.28], [0.22, 6.32, 0.45], [5.72, 6.57, 7.41], [8.82, 0.75, 1.54], [5.78, 9.5, 2.24], [3.32, 7.41, 2.77], [7.41, 9.78, 7.35], [2.15, 8.53, 0.14], [4.58, 2.86, 5.38], [0.13, 8.1, 5.81], [8.48, 6.84, 3.56], [7.08, 9.89, 10.69], [3.69, 10.32, 10.44], [8.34, 5.27, 8.29], [9.92, 3.12, 0.33], [3.45, 1.69, 8.07], [8.66, 6.1, 11.0], [6.39, 6.9, 1.9], [4.7, 7.61, 10.8], [3.34, 2.04, 3.0], [2.02, 4.99, 5.04], [7.27, 3.56, 3.66], [4.49, 8.99, 8.4], [5.01, 5.63, 4.65], [9.42, 0.13, 9.21], [7.3, 0.69, 5.61], [4.93, 4.32, 2.21], [10.09, 4.69, 2.47], [9.7, 2.36, 4.2], [10.14, 4.76, 5.47], [8.83, 8.58, 1.33], [1.24, 1.42, 10.03], [2.53, 7.04, 8.99], [1.17, 10.66, 6.26], [6.48, 9.09, 4.82], [5.78, 1.61, 0.43], [6.14, 0.57, 8.52], [0.19, 8.16, 2.92], [7.43, 5.39, 5.85], [7.36, 7.74, 9.06], [3.52, 4.67, 7.35]], "W": [[2.2, 2.76, 9.32], [7.83, 10.07, 5.63], [8.51, 4.25, 10.33], [1.86, 1.07, 2.8], [7.48, 6.66, 7.52], [3.38, 8.45, 9.79]]}}, "density": {"method": "The volume that VASP's r²SCAN+rVV10 gave after the learned potential's quench.", "known_error": "It was 4% from the measured density (root mean square) in 45 oxide glasses and dense films.", "g_per_cm3": 6.69}, "thermal_conductivity": {"method": "Calculated by the harmonic theory of Allen and Feldman, in r²SCAN+rVV10 without spin, by our plane-wave PAW DFT code. That relaxed the cell's atoms again at its volume, to 0.003 eV/Å, and found its force constants by perturbation theory, at 500 eV and Γ. They were interpolated to 4×4×4 wavevectors, with the long-ranged forces of the Born charges. A mode's diffusivity sums its couplings to the others by the heat flux, and we gave that sum's delta function a Gaussian's standard deviation of 1 meV, which is four spacings of the lower half of the modes. The modes have Bose–Einstein statistics, and the structure is frozen at every temperature. Anharmonicity, the long free paths of sound waves, any electrons' heat and a film's interfaces are left out.", "known_error": "It usually reads low, and it failed its check on films. For about 55 bulk oxide glasses at room temperature, it gave a median 0.8 of the measured value, and 0.65 to 1.1 for eight in ten. About a quarter of those were measured as diffusivities, which we multiplied by our own heat capacities. For 19 oxide and nitride films the median was 0.8 too, but that range was 0.5 to 1.6, and it predicted the changes between one laboratory's films no better than assuming none. In–Zn and In–Ga–Zn oxides read 0.45 to 0.75, and no oxide of Hf or Zr could be checked. Other temperatures are nearly unchecked, and the cold values can be much lower still, as Si₃N₄'s was at 100 K.", "at_300_k_w_per_m_k": 0.734, "along_x_y_and_z_at_300_k_w_per_m_k": [0.744, 0.672, 0.784], "by_temperature_w_per_m_k": {"100 K": 0.409, "150 K": 0.538, "200 K": 0.628, "250 K": 0.69, "300 K": 0.734, "400 K": 0.787, "500 K": 0.815, "600 K": 0.833}}, "dielectric_response": {"method": "Perturbation theory in r²SCAN+rVV10 by our DFT code, on a shifted 2×2×2 mesh, with the ions' part from the harmonic modes at Γ. One soft mode can dominate that part in a cell.", "known_error": "These weren't themselves checked against measurements. In 356 oxide cells both constants were a median 2% above those of a method in VASP, whose static constant erred by about 25% against measured oxides. That one was 1.6 to 1.8 times too high for five of nine films with much La or Zr, and only 0.4 to 0.6 of the four highest measured constants, those of Nb₂O₅, SrTa₂O₆, LaLuO₃ and a bismuth borate.", "electronic_dielectric_constant": 4.3, "static_dielectric_constant": 19.8, "mean_born_charges_e": {"In": 3.32, "Mg": 2.23, "O": -2.15, "W": 5.93}}, "notes_on_the_results": {"remarks": ["2 of the 6 melts showed Bragg peaks at first, and ended amorphous only when cooled again, faster."]}, "run_times": ["r²SCAN+rVV10 relaxation, perturbation theory with a field and Allen–Feldman sums in our DFT code (104 atoms): 617 s on 16 vCPUs (AMD EPYC)."]}